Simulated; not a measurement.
{"formula": "RbCeZnSe3", "space_group": "Cmcm", "property": "Bader charges", "method": {"name": "r²SCAN+rVV10, with Bader's analysis of the density", "program": "our DFT code", "known_error": "In our tests on over 100 crystals, our DFT code's and VASP's mean charges of an element differed by 0.01 e in the median, and by about 0.3 e at most, in perchlorates, where our DFT code's match a calculation with all the electrons."}, "notes": ["A Bader charge is not an oxidation state: in a salt it's usually smaller, and in an alloy it also counts how the atoms share the space.", "Our own script averages the atoms' charges, and gives any maximum of the density on a bond between two like atoms of a non-metal or metalloid to those atoms.", "The remaining notes are on the crystal's structure and ground state.", "r²SCAN leaves the 4f electron of trivalent Ce at the Fermi level, which can make an insulator a metal. A partly filled 4f shell has several states in r²SCAN, and a calculation can end in one that is up to 0.1 eV per atom above the lowest.", "r²SCAN+rVV10 can choose the wrong magnetic order, or give one to a crystal that really has none."], "caution": "The crystal's structure or ground state is in some doubt; see the notes after the results.", "structure": {"cell": {"a": 4.257, "b": 14.872, "c": 11.316}, "sites": [["Rb", "4c", 0, 0.2572, 0.25], ["Ce", "4a", 0, 0, 0], ["Zn", "4c", 0, 0.5397, 0.25], ["Se", "4c", 0, 0.9402, 0.25], ["Se", "8f", 0, 0.3718, 0.5697]], "relaxed_in": "r²SCAN+rVV10", "starting_structure": "a calculated one from the Open Quantum Materials Database"}, "values": {"mean_charges_e": {"Rb": 0.82, "Ce": 1.8, "Zn": 0.71, "Se": -1.11}, "mean_basin_volumes_Å3": {"Rb": 28.6, "Ce": 20.8, "Zn": 14.8, "Se": 38.3}}, "ground_state": {"method": "r²SCAN+rVV10", "program": "our DFT code", "energy_above_hull_meV_per_atom": 7, "magnetic_order": "ferromagnetic", "kind_of_order_is_decided_in_this_method": false}, "notes_on_the_results": {"notes": ["The remaining notes are on the crystal's structure and ground state.", "The magnetic order is undecided, since the lowest states are too close to rank with confidence.", "The magnetic order is in doubt, since the runs that ranked the orders may have filled the orbitals differently.", "Beside the open 4f shell of trivalent Ce, the gap in r²SCAN+rVV10 usually opens at the 4f levels, and one of this size was typically a third of HSE06's in our tests."]}, "run_times": {"this_property": ["Our DFT code, r²SCAN+rVV10 single point with Bader charges (12 atoms, 120 k-points, spin-polarised): 68 s on 16 vCPUs (Intel Xeon)."]}}